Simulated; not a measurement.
{"formula": "Hf4N3", "space_group": "I4/mmm", "property": "orbital make-up of the electronic states", "method": {"name": "r²SCAN, with Löwdin's projections of the states", "program": "our DFT code", "known_error": "In our tests on 61 crystals, our DFT code and VASP agreed within 0.05 eV on a centre and 1 point on a share nine times in ten, but another choice of orbitals often changes a share by 10 to 60% of itself, and typically moves a centre by 0.1 eV, or by 0.3 for an early metal's d and 0.7 for a metal's p."}, "notes": ["Our DFT code projects the states on free atoms' orbitals, made orthogonal by Löwdin's method, and our own script averages over energy, so counts and shares are approximate.", "A shell's centre is the mean energy of the middle 80% of its filled states, over all its element's atoms, and its marks are the means around their 10% and 90% points. Its count includes its share of the bonds, so a formally empty shell has one too.", "What a shell has below the lowest energy that is counted, as in the 2s bands of N, O and F, is left out, so its count can be short.", "Energies are from the Fermi level, and states are counted down to −12 eV. A shell may have gaps between its marks, so its centre is a mean and needn't be a level. Weight in a distant band can pull a mark far out, and the centre too.", "Densities of states are of both spins, and are converged to about 5%, except beside narrow peaks and in dips. Those at the Fermi level are averaged over about 0.1 eV, so beside a steep edge they take in its tail.", "The rest of the states lies in shells that aren't named, such as most elements' outer s, or in no orbital, as between the atoms. Most metals' empty p shells aren't projected on, so their neighbours' counts and shares take in part of that weight.", "These states are calculated without spin–orbit coupling, which would split Hf 5d."], "caution": "The crystal's structure or ground state is in some doubt; see the notes after the results.", "structure": {"cell": {"a": 4.514, "c": 9.092}, "sites": [["Hf", "4c", 0, 0.5, 0], ["Hf", "4e", 0, 0, 0.2399], ["N", "2a", 0, 0, 0], ["N", "4d", 0, 0.5, 0.25]], "relaxed_in": "r²SCAN", "starting_structure": "a calculated one from the Alexandria database"}, "values": {"filled_shells": {"Hf 5d": {"electrons_per_atom": 2.6, "centre_eV": -3.33, "lower_mark_eV": -6.8, "upper_mark_eV": -0.4}, "N 2p": {"electrons_per_atom": 4.1, "centre_eV": -5.52, "lower_mark_eV": -7.1, "upper_mark_eV": -3.8}}, "states_at_the_fermi_level_per_eV_per_atom": 0.42, "mean_states_per_eV_per_atom_in_ranges_from_the_fermi_level": {"−1.5 to 0 eV": 0.38, "−0.3 to 0 eV": 0.47, "0 to 0.3 eV": 0.38, "0 to 1.5 eV": 0.37}, "shares_at_the_fermi_level_percent": {"Hf 5d": 82, "N 2p": 12, "the rest": 5}, "states_at_the_fermi_level_per_eV_per_atom_of_its_element": {"Hf 5d": 0.6, "N 2p": 0.12}}, "ground_state": {"method": "r²SCAN", "program": "our DFT code", "energy_above_hull_meV_per_atom": 76, "magnetic_order": "none"}, "notes_on_the_results": {"notes": ["Within 1.5 eV of the Fermi level the density of states, per eV and atom and averaged over about 0.1 eV, is highest (0.60) at −0.35 eV. Within 1.5 eV of the Fermi level it is lowest (0.20) at −0.70 eV.", "The remaining notes are on the crystal's structure and ground state.", "Another structure of this formula, one from the Materials Project in space group R3m, lies 23 meV per atom below the crystal."]}, "run_times": {"this_property": ["Our DFT code, r²SCAN single point with density of states (7 atoms, 9×9×9 k-mesh, 16×16×16 k-mesh for the density of states): 14 s on 16 vCPUs (AMD EPYC)."]}}